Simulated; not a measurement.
{"material": "amorphous Y₇₃Hf₂₁Al₆ oxynitride with 40% N", "family": "amorphous high-κ oxides", "design": {"base": "Y", "second": "Al", "second_percent": 6, "third": "Hf", "third_percent": 21, "fourth": null, "fourth_percent": 0, "nitrogen": 40}, "nominal_atomic_percent": {"Al": 2.57, "Hf": 8.98, "N": 22.89, "O": 34.33, "Y": 31.23}, "method": "One cell of this glass, which learned potentials quenched from the melt and DFT then relaxed. One cell's values scatter about the glass's. Springs kept the hot anions from pairing. So fast a quench leaves more disorder than a real glass has, and the composition may really crystallise or unmix. VASP then calculated the cells in r²SCAN+rVV10 at one k-point, without spin. A cell counts as relaxed if no force is over 0.15 eV/Å. A learned potential proposes how the ions follow a strain or a field, and directions in which it slides are pinned. That can leave one cell's modulus a fifth too high. The moduli are Voigt's averages, an upper bound. Neighbours are counted within 1.32 times the cation's usual distance to its three nearest anions, and their means are over the cations. The mean bond length averages each kind of bond's median. The formation energy is from the elements' crystals and molecules, whose runs had their own cutoff and k-meshes, with no correction. The electrons' responses are plain r²SCAN's. The spectrum is of independent electrons on a finer mesh, with the empty bands raised by HSE06's shift. Tauc's line is fitted where α is 30,000 to 200,000 per cm, and no gap is given where it ends well below the cells' lowest transitions. The index is at 633 nm, from ε∞ in a finite field, with that spectrum's dispersion.", "check_against_measurements": {"summary": "Against measurements on dense films and bulk glasses of oxides and oxynitrides, this method's mean error, and its root-mean-square error in a change, were: density 1% low and 5% (45 cases); Young's modulus 18% low and 21% (29 cases); index 1% high and 3% (34 cases); dielectric constant κ 3% low and 37% (76 cases); Tauc gap 13% low and 23% (31 cases, and 1 with no value). Over amorphous materials of all sorts, they were 1% high and 2% for 50 bond lengths, and 1% high and 13% for 53 coordination numbers. No formation energy or thermal conductivity was compared.", "properties": {"density": {"bar": "met", "least_change_taken_as_resolved": "12%"}, "Young's modulus": {"bar": "missed, with an error in a change of 21% (23% among films), against a bar of 11% and 64% for predicting no change", "least_change_taken_as_resolved": "26%"}, "refractive index": {"bar": "missed, with an error in a change of 4.1% among films, against a bar of 3.5% and 19% for predicting no change", "least_change_taken_as_resolved": "7%"}, "dielectric constant κ": {"bar": "missed, with an error in a change of 37% (45% among films), against a bar of 15% and 90% for predicting no change", "least_change_taken_as_resolved": "57%"}, "Tauc gap": {"bar": "missed, with an error in a change of 23%, against a bar of 9% and 39% for predicting no change", "least_change_taken_as_resolved": "26%"}, "mean bond length": {"bar": "missed, with an error in a change of 2.7% among films, against a bar of 2% and 22% for predicting no change", "least_change_taken_as_resolved": "4%"}, "mean coordination number": {"bar": "missed, with an error in a change of 13% (15% among films), against a bar of 10% and 69% for predicting no change", "least_change_taken_as_resolved": "17%"}}}, "atoms_in_the_cell": {"Al": 3, "Hf": 9, "N": 23, "O": 36, "Y": 32}, "density_g_per_cm3": 5.973, "youngs_modulus_gpa": 112.854, "mean_coordination": 5.477, "mean_bond_length_angstrom": 2.25, "formation_energy_ev_per_atom": -2.9, "bulk_modulus_gpa": 113.78, "shear_modulus_gpa": 42.277, "failures": [], "structure_from_the_learned_potential": {"cubic_cell_side_angstrom": 11.479, "positions_angstrom": {"Al": [[1.07, 8.898, 9.179], [2.172, 3.159, 6.192], [9.847, 10.531, 8.703]], "Hf": [[1.254, 6.551, 0.2], [1.29, 0.859, 1.115], [4.254, 0.322, 5.892], [1.127, 8.705, 2.597], [4.305, 7.3, 1.557], [9.079, 3.124, 2.968], [7.756, 10.177, 5.979], [6.009, 5.173, 2.914], [2.336, 5.923, 3.79]], "N": [[3.15, 0.351, 0.612], [2.716, 1.553, 5.394], [4.759, 3.901, 10.429], [2.96, 4.356, 7.295], [3.87, 5.532, 2.594], [6.233, 6.562, 1.332], [6.102, 6.779, 4.47], [8.061, 4.909, 3.027], [3.342, 6.552, 11.45], [1.114, 10.82, 2.483], [5.959, 9.546, 6.6], [0.945, 6.505, 2.4], [11.456, 1.643, 11.122], [9.714, 6.532, 5.075], [5.773, 9.68, 1.996], [5.32, 0.903, 4.129], [10.748, 3.971, 3.741], [3.104, 8.431, 2.821], [8.372, 10.512, 9.893], [9.215, 9.474, 7.232], [2.98, 6.88, 5.511], [9.156, 7.757, 1.783], [7.713, 2.154, 9.674]], "O": [[0.915, 7.147, 9.656], [0.595, 8.502, 0.617], [9.117, 7.48, 10.306], [8.547, 6.276, 7.779], [0.398, 2.824, 6.422], [5.396, 3.916, 4.619], [2.184, 4.028, 4.564], [11.126, 9.767, 9.657], [3.327, 10.304, 4.762], [10.536, 0.644, 8.207], [6.197, 4.225, 7.248], [0.129, 9.089, 4.431], [10.745, 1.591, 2.41], [6.928, 0.823, 0.693], [11.191, 0.416, 5.092], [8.196, 10.065, 4.02], [8.957, 3.153, 0.906], [5.341, 3.375, 1.868], [3.23, 10.785, 7.374], [7.888, 0.602, 6.582], [5.199, 11.012, 9.657], [5.369, 1.489, 7.185], [1.44, 4.502, 11.222], [7.31, 5.093, 10.332], [4.38, 6.866, 8.143], [10.333, 3.964, 8.605], [1.906, 2.625, 2.054], [8.695, 3.537, 6.201], [8.265, 1.618, 4.03], [0.038, 6.249, 7.26], [6.044, 8.341, 9.922], [10.633, 5.599, 0.108], [1.065, 8.868, 7.372], [9.23, 10.839, 1.334], [2.661, 9.373, 9.665], [2.45, 1.833, 8.934]], "Y": [[7.33, 8.197, 2.88], [7.807, 5.786, 5.598], [7.885, 8.211, 8.731], [4.52, 9.125, 8.381], [3.407, 4.148, 0.63], [6.698, 2.413, 5.596], [4.458, 8.394, 4.876], [10.722, 8.082, 6.202], [3.699, 10.658, 2.508], [3.97, 2.649, 3.527], [10.375, 10.969, 3.224], [5.254, 6.118, 10.127], [4.668, 5.383, 6.179], [10.659, 4.668, 6.085], [6.585, 3.021, 11.451], [0.691, 2.255, 3.984], [9.959, 9.086, 0.132], [1.465, 10.572, 5.876], [6.413, 10.193, 11.306], [0.354, 2.327, 9.044], [9.878, 1.52, 6.352], [11.308, 3.576, 0.855], [6.911, 0.487, 8.622], [8.384, 6.027, 0.518], [8.018, 4.022, 8.53], [6.977, 0.16, 2.779], [4.249, 3.02, 8.504], [9.126, 1.023, 11.285], [10.478, 6.038, 9.28], [10.243, 6.174, 3.034], [2.178, 6.491, 7.644], [3.091, 0.008, 9.915]]}}, "structure_relaxed_by_dft": {"cubic_cell_side_angstrom": 11.472, "positions_angstrom": {"Al": [[1.062, 8.885, 9.179], [2.172, 3.145, 6.207], [9.851, 10.524, 8.694]], "Hf": [[1.214, 6.54, 0.203], [1.289, 0.851, 1.122], [4.245, 0.324, 5.886], [1.129, 8.702, 2.599], [4.275, 7.253, 1.554], [9.098, 3.097, 2.951], [7.748, 10.181, 5.973], [6.021, 5.149, 2.914], [2.319, 5.902, 3.791]], "N": [[3.148, 0.338, 0.611], [2.707, 1.556, 5.383], [4.762, 3.891, 10.423], [2.955, 4.356, 7.307], [3.863, 5.502, 2.611], [6.22, 6.553, 1.326], [6.096, 6.778, 4.487], [8.066, 4.882, 2.997], [3.325, 6.52, 11.433], [1.095, 10.806, 2.483], [5.956, 9.57, 6.614], [0.935, 6.501, 2.393], [11.468, 1.619, 11.104], [9.688, 6.546, 5.061], [5.785, 9.696, 2.01], [5.333, 0.916, 4.136], [10.76, 3.974, 3.728], [3.111, 8.425, 2.821], [8.365, 10.501, 9.877], [9.204, 9.477, 7.224], [2.948, 6.878, 5.505], [9.144, 7.773, 1.783], [7.682, 2.142, 9.64]], "O": [[0.903, 7.142, 9.651], [0.59, 8.498, 0.623], [9.105, 7.485, 10.302], [8.537, 6.275, 7.783], [0.397, 2.825, 6.431], [5.406, 3.925, 4.623], [2.187, 4.03, 4.586], [11.114, 9.757, 9.658], [3.326, 10.308, 4.763], [10.542, 0.644, 8.22], [6.198, 4.235, 7.24], [0.135, 9.083, 4.418], [10.752, 1.593, 2.413], [6.929, 0.828, 0.678], [11.181, 0.419, 5.099], [8.193, 10.058, 4.025], [8.972, 3.135, 0.889], [5.353, 3.371, 1.869], [3.212, 10.784, 7.381], [7.894, 0.605, 6.577], [5.182, 10.998, 9.651], [5.37, 1.49, 7.171], [1.429, 4.483, 11.196], [7.322, 5.086, 10.321], [4.394, 6.858, 8.119], [10.322, 3.964, 8.607], [1.925, 2.609, 2.067], [8.701, 3.548, 6.19], [8.281, 1.616, 4.029], [0.039, 6.245, 7.25], [6.036, 8.332, 9.927], [10.627, 5.599, 0.12], [1.054, 8.869, 7.375], [9.217, 10.851, 1.333], [2.655, 9.356, 9.662], [2.465, 1.835, 8.9]], "Y": [[7.316, 8.193, 2.886], [7.794, 5.777, 5.622], [7.87, 8.217, 8.73], [4.507, 9.12, 8.389], [3.391, 4.133, 0.616], [6.706, 2.406, 5.586], [4.432, 8.385, 4.853], [10.723, 8.085, 6.191], [3.719, 10.644, 2.492], [3.972, 2.668, 3.529], [10.36, 10.961, 3.232], [5.254, 6.112, 10.118], [4.662, 5.397, 6.179], [10.664, 4.676, 6.064], [6.586, 3.021, 11.44], [0.711, 2.233, 3.993], [9.953, 9.095, 0.135], [1.467, 10.574, 5.886], [6.409, 10.19, 11.298], [0.378, 2.351, 9.04], [9.887, 1.53, 6.374], [11.301, 3.56, 0.851], [6.889, 0.468, 8.6], [8.363, 6.041, 0.513], [8.012, 4.021, 8.524], [6.983, 0.158, 2.756], [4.272, 3.019, 8.493], [9.114, 1.014, 11.249], [10.449, 6.042, 9.263], [10.216, 6.177, 3.019], [2.177, 6.483, 7.65], [3.073, 0.01, 9.897]]}}, "run_times": ["melt and quench on the learned potential PET-MAD-S 1.6 (with VASP's single points, to correct its pressure), 6 runs (96 to 105 atoms): 7,631 to 12,032 s each on 4 vCPUs (AMD EPYC).", "r²SCAN+rVV10 relaxation in VASP, 6 runs (96 to 105 atoms): 214 to 755 s each on 16 vCPUs (AMD EPYC).", "r²SCAN response to a field in VASP, 4 runs (96 to 105 atoms): 1,015 to 3,141 s each on 16 vCPUs (AMD EPYC, Intel Xeon).", "r²SCAN+rVV10 force constants in VASP, 4 runs (96 to 105 atoms): 339 to 769 s each on 16 vCPUs (AMD EPYC, Intel Xeon).", "r²SCAN+rVV10 elastic constants in VASP, 6 runs (96 to 105 atoms): 941 to 1,404 s each on 16 vCPUs (AMD EPYC, Intel Xeon).", "HSE06 levels in VASP, 4 runs (96 to 105 atoms): 258 to 460 s each on 16 vCPUs (AMD EPYC, Intel Xeon).", "r²SCAN optical spectrum in VASP, 4 runs (96 to 105 atoms): 550 to 980 s each on 16 vCPUs (AMD EPYC, Intel Xeon)."]}